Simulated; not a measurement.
{"formula": "Pa2O2SeS2", "space_group": "R-3m", "property": "refractive index and optical absorption", "method": {"name": "r²SCAN+rVV10 by independent particles, moved to HSE06's gap, without excitons, local fields, phonons or spin–orbit coupling", "program": "dft", "known_error": "In our tests on 54 crystals with direct gaps over 1.2 eV, it missed the refractive index measured below the gap by 3% on average, while Abbe numbers were about a quarter too high, and absorption near the edge was often only half the measured."}, "notes": ["Local fields would lower the index and the absorption most for light polarised perpendicular to its layers. In our tests on four layered semiconductors, that index less the one within the layers was 0.2 to 0.6 too high, so a large birefringence may be half the real one, and a small one many times too small or of the wrong sign. If p, d or f levels of Pa form a band edge, spin–orbit coupling mixes them, which can brighten a weak or forbidden transition, though not one that parity forbids, and can shrink the spread between polarisations. r²SCAN+rVV10 misplaces the f levels of Pa, so the transitions from or to them are unreliable.", "The onsets share the error of HSE06's gap. In our three tests on gaps that end in an empty f level, HSE06 without spin–orbit coupling lay 0 to 1.1 eV above the measured optical gap.", "The remaining notes are on the crystal's structure and ground state.", "Few compounds of Pa have been made, so a missing competing phase is likelier than usual.", "With spin–orbit coupling a gap in r²SCAN+rVV10 is usually too narrow, so it needn't be nearer the real one than the gap without."], "caution": "Some of these results are doubtful; see the notes after them.", "values": {"refractive_index_at_long_wavelengths": 3.13, "electronic_permittivity": 9.77, "refractive_index_at_589_nm": 3.72, "refractive_index_at_589_nm_by_polarisation": {"across c": 3.81, "along c": 3.53}, "birefringence_at_long_wavelengths": 0.194, "birefringence_at_589_nm": 0.286, "abbe_number": null, "onset_of_direct_absorption_at_1_per_μm_eV": 1.53, "onset_above_band_gap_eV": 0.05, "onset_of_direct_absorption_at_10_per_μm_eV": 1.86, "direct_absorption_at_589_nm_per_μm": 18, "efficiency_of_an_ideal_solar_cell_0.5_μm_thick_by_direct_absorption_percent": 30.2}, "structure": {"cell": {"a": 3.832, "c": 32.101}, "sites": [["Pa", "6c", 0, 0, 0.4036], ["O", "6c", 0, 0, 0.2695], ["Se", "3a", 0, 0, 0], ["S", "6c", 0, 0, 0.1212]], "relaxed_in": "r²SCAN+rVV10", "starting_structure": "a calculated one from the Alexandria database"}, "ground_state": {"method": "r²SCAN+rVV10", "program": "dft", "energy_above_hull_meV_per_atom": 18, "magnetic_order": "none"}, "notes_on_the_results": {"notes": ["Every transition is moved up by 0.59 eV, which makes the least direct gap 1.49 eV, as in HSE06. That is also its band gap.", "The transition across r²SCAN+rVV10's least direct gap, at Γ, is weak: its Kane energy 2|p|²/m is 0.45 eV, as a mean over polarisations (0.68 across c and 0.00 along c). That is summed over the 2 transitions within about 0.03 eV of the lowest. The first transition at that point whose mean Kane energy is 1 eV or more lies 0.31 eV higher.", "Some polarisation reaches 1 per μm at 1.51 eV, and at 1.81 eV all of them do, a spread of 0.30 eV. By axis, it is first reached at 1.51 eV across c and 1.81 eV along c.", "Up to 8 eV, the mean ε₂, smoothed by 0.1 eV, has peaks of 11 at 3.5 eV and 6.5 at 7.0 eV.", "Light of 589 nm lies above the direct gap, so the index there is the real part of a complex one, which we haven't tested and which can change fast with the wavelength. The mean index doesn't rise from 656 nm to 486, where it is 3.82 and 3.35, so it has no Abbe number.", "Sunlight (AM1.5G) offers 29.4 mA/cm² above the band gap of 1.49 eV, of which a film 500 nm thick on a mirror, with no reflection at its front, absorbs 27.6. With only the radiative loss of a perfect absorber with that gap, a film's efficiency would be 30.2%.", "Spin–orbit coupling, which is left out, narrows the least direct gap by 0.27 eV, and may move the onsets by as much.", "The remaining notes are on the crystal's structure and ground state.", "At its size, the gap in r²SCAN+rVV10 is typically 20 to 40% too narrow, by our tests, and can be under half the real one."]}, "run_times": {"this_property": ["HSE06 single point with band energies (7 atoms, 98 k-points, bands at 4 k-points): 59 s on 16 vCPUs (AMD EPYC).", "r²SCAN+rVV10 single point with independent-particle optics (7 atoms, 338 k-points, 169-point k-mesh for the optics, 84 bands, k·p interpolation between the k-points): 29 s on 4 vCPUs (AMD EPYC).", "r²SCAN+rVV10 single point with independent-particle optics (7 atoms, 338 k-points, 1 k-point for the optics, 35 empty bands): 19 s on 4 vCPUs (AMD EPYC).", "Together these used 19 vCPU-minutes."]}}